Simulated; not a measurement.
{"formula": "CaCuZn3", "space_group": "Cmcm", "property": "orbital make-up of the electronic states", "method": {"name": "r²SCAN, with Löwdin's projections of the states", "program": "our DFT code", "known_error": "In our tests on 61 crystals, our DFT code and VASP agreed within 0.05 eV on a centre and 1 point on a share nine times in ten, but another choice of orbitals often changes a share by 10 to 60% of itself, and typically moves a centre by 0.1 eV, or by 0.3 for an early metal's d and 0.7 for a metal's p."}, "notes": ["Our DFT code projects the states on free atoms' orbitals, made orthogonal by Löwdin's method, and our own script averages over energy, so counts and shares are approximate.", "A shell's centre is the mean energy of the middle 80% of its filled states, over all its element's atoms, and its marks are the means around their 10% and 90% points. Its count includes its share of the bonds, so a formally empty shell has one too.", "In our tests against measurement (in arXiv:1505.05245 and arXiv:2007.11150), r²SCAN put the d states of Zn and Cd 1.6 to 3.2 eV too high.", "Energies are from the Fermi level, and states are counted down to −12 eV, or −17 for Zn 3d. A shell may have gaps between its marks, so its centre is a mean and needn't be a level. Weight in a distant band can pull a mark far out, and the centre too.", "Densities of states are of both spins, and are converged to about 5%, except beside narrow peaks and in dips. Those at the Fermi level are averaged over about 0.1 eV, so beside a steep edge they take in its tail.", "The empty d shell of Ca is projected on for the shares, and not for the counts.", "The d shell of Ca is wide enough to take in part of the neighbours' states, so its weight at the Fermi level can be too high."], "caution": "Some of these results are doubtful; see the notes after them.", "values": {"filled_shells": {"Cu 3d": {"electrons_per_atom": 9.8, "centre_eV": -3.15, "lower_mark_eV": -3.7, "upper_mark_eV": -2.6}, "Zn 3d": {"electrons_per_atom": 10.0, "centre_eV": -7.47, "lower_mark_eV": -7.9, "upper_mark_eV": -7.0}}, "states_at_the_fermi_level_per_eV_per_atom": 0.45, "mean_states_per_eV_per_atom_in_ranges_from_the_fermi_level": {"−1.5 to 0 eV": 0.38, "−0.3 to 0 eV": 0.45, "0 to 0.3 eV": 0.49, "0 to 1.5 eV": 0.41}, "shares_at_the_fermi_level_percent": {"Ca 3d": 29, "Cu 3d": 3, "Zn 3d": 1, "the rest": 66}, "states_at_the_fermi_level_per_eV_per_atom_of_its_element": {"Ca 3d": 0.66, "Cu 3d": 0.078, "Zn 3d": 0.007}}, "structure": {"cell": {"a": 5.823, "b": 10.608, "c": 5.8}, "sites": [["Ca", "4c", 0, 0.2471, 0.25], ["Cu", "4c", 0, 0.6378, 0.25], ["Zn", "4c", 0, 0.8657, 0.25], ["Zn", "8e", 0.2641, 0, 0]], "relaxed_in": "r²SCAN", "starting_structure": "a calculated one from the Alexandria database"}, "ground_state": {"method": "r²SCAN", "program": "our DFT code", "energy_above_hull_meV_per_atom": 56, "magnetic_order": "none"}, "notes_on_the_results": {"notes": ["Within 1.5 eV of the Fermi level the density of states, per eV and atom and averaged over about 0.1 eV, is highest (0.51) at +0.25 eV. Within 1.5 eV of the Fermi level it is lowest (0.26) at the lower end of that range.", "The rest of the states lies in shells that aren't named, such as most elements' outer s, or in no orbital, as between the atoms. At the Fermi level it is so large that the named shells are a poor description. Most metals' empty p shells aren't projected on, so their neighbours' counts and shares take in part of that weight."]}, "run_times": {"this_property": ["Our DFT code, r²SCAN single point with density of states, 2 runs (10 atoms, 294 k-points, 2,028-point k-mesh for the density of states): 25 to 29 s each on 16 vCPUs (AMD EPYC).", "Of these, the runs added for the analysis of the shells (methods run: r²SCAN) used 7.7 vCPU-minutes.", "Of these, the runs added for the analysis of the Fermi level (methods run: r²SCAN) used 6.7 vCPU-minutes.", "A calculation may also rest on runs that weren't added for it."]}}